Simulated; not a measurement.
{"material": "amorphous Sc₁O₁.₂₉N₀.₁₄ on monolayer MoS₂", "family": "amorphous insulators on monolayer channels", "design": {"channel": "MoS2", "host": "Sc", "guest": null, "share": 0.2, "nitrogen": 0.1}, "what": "band alignment of amorphous Sc₁O₁.₂₉N₀.₁₄ and monolayer MoS₂, as the mean of 15 stacks", "method": "A stack is periodic, with one perfect trigonal prismatic sheet of 12 formula units between the two faces of a film of the insulator. The film was melted and quenched alone by the learned potential PET-MAD, with every mass set to 25 u, and four hydrogens on each face, which extra anions balance (two H₂O in an oxide). Restraints kept it within 21 Å, the anions apart, and each hydrogen on an anion near its face. That potential, with D3's dispersion, laid the sheet on the film and set the stack's height. Then r²SCAN+rVV10 relaxed its atoms for up to about eight steps at Γ, and r²SCAN at one other k-point lined up the sheet and the film's middle by the potentials at their atoms. The insulator's edges are medians over 6 cells of the glass alone, which PET-MAD quenched and r²SCAN relaxed. They are from PBE0 with 1/ε∞ of exact exchange, in one snapshot of PET-MAD's zero-point and 300 K vibrations. The sheet is cut from the 2H crystal, as r²SCAN+rVV10 relaxes that. Its edges are the free sheet's in HSE06, each moved as spin–orbit coupling moves r²SCAN's. The code is our DFT code, but for the crystal, the spin–orbit shifts and the glass's ε∞, which are VASP's. VASP is version 6.6.1, in our patched build r9 for the channel, and our patched build r10 for the permittivity. Stacks and cells of the glass are tested by their structures, with limits of our own, and those that fail are left out of the means. A stack fails if its film flew apart in the melt, if its film is polarised, if it holds a molecule of N₂, or if it partly crystallised. A cell of the glass fails for either of the last two reasons, and also counts as partly crystallised if neighbouring cations' bond-order vectors q₆ overlap by over 0.5 on average. One with a bond between two anions is also run in r²SCAN on 2×2×2 k-points, and fails unless it has a gap of at least 0.5 eV there. Any that fail several tests are counted under only one. The method's own check against measurements was made without these tests. A film counts as polarised if its ions' formal charges, such as −2 for O, add up to a dipole of over 15 e Å, or if its potential varies by over 1 eV with depth. That potential is r²SCAN's at the atoms, less the bulk glass's, averaged over each of six layers 3 Å deep, and without the part that the two surfaces share in the median of this design's films. In 1 of the 6 cells of the glass that count, the conduction edge passes over a different number of empty levels in the snapshot than at rest, so its shift with the vibrations is partly a change of level. PET-MAD gives forces in two ways, as the gradient of its energy and by a quicker direct prediction, which needn't agree with it. The glass alone was quenched with the gradient. The stacks, and the glasses in the method's own check against measurements, were quenched with the direct forces. The optical permittivity is from r²SCAN in VASP.", "check_against_measurements": {"summary": "This method failed its check, against 20 barriers for holes by photoemission on MoS₂ and WS₂ of one or more layers. A change of insulator was 1.31 eV off (root mean square), where 0.5 was allowed and predicting no change gives 1.28. The values were 1.0 eV off, and the worst, one each of TiO₂ and ZnO, 2.5 eV. Three changes of channel on silica were 0.95 eV off, against 0.57. Six conduction edges by internal photoemission were from 0.4 eV too low to 1.4 eV too high. These figures are from before hydrogen was tethered to the anions in the melt. The channel's gap, which the barrier for electrons subtracts, is unchecked, as are the density, the permittivity and the bonds.", "properties": {}}, "caveats": ["A stack has a gap if r²SCAN gives it over 0.3 eV at its one k-point. The others are averaged in, and the mean is unsound if they are the majority.", "By our own rule, a cell is partly crystallised if its cations' strongest Bragg peak is over half a perfect crystal's. Glassy ones have 0.15 to 0.4 of it, and some lie between.", "The hybrid's gaps of these glasses can miss those of real films by about 2 eV either way. Silica's is 9.9 eV against a measured 8.9 (Afanas'ev and Stesmans, 2000).", "The quick quench leaves defects in some films, such as molecules of water, or silicon with under four anions."], "caution": "Some of these results are doubtful; see the notes after them.", "percent_of_stacks_with_a_gap": 100.0, "channel_gap_ev": 2.088, "values": {"electron_barrier_ev": 2.603, "hole_barrier_ev": 0.146, "insulator_gap_ev": 4.838, "density_g_cm3": 3.642, "optical_permittivity": 4.44}, "standard_errors_of_sampling": {"electron_barrier_ev": 0.098, "hole_barrier_ev": 0.113, "insulator_gap_ev": 0.082, "density_g_cm3": 0.033, "optical_permittivity": 0.056}, "standard_deviation_between_stacks_ev": 0.34, "with_the_glass_edges_from": {"r2scan": {"electron_barrier_ev": 2.027, "hole_barrier_ev": -0.528}, "hse06": {"electron_barrier_ev": 2.534, "hole_barrier_ev": -0.013}, "dielectric_dependent_pbe0_at_rest": {"electron_barrier_ev": 2.777, "hole_barrier_ev": 0.252}}, "tests_of_the_structures": {"stacks": {"calculated": 16, "passed": 15, "partly_crystallised": 1}, "cells_of_the_glass": {"calculated": 6, "passed": 6}}, "estimate_for_four_sheets": {"how": "No such stack was calculated. Four free sheets' edges are placed by the potentials at their outermost sheet's atoms, in the monolayer's line-up. They are from a 6×6 k-mesh, which can widen the gap by about 0.1 eV.", "electron_barrier_ev": 2.611, "hole_barrier_ev": 0.686, "channel_gap_ev": 1.541}, "definitions": "The barrier for holes is the channel's valence edge less the insulator's, and that for electrons is the insulator's conduction edge less the channel's. By our own rule, the glass's valence edge passes over one filled level for every 20 anions, which in oxides usually puts it 0.2 to 0.7 eV under the highest, and with nitrogen can put it further. Its conduction edge passes over up to as many empty levels that are spread over fewer than ten atoms.", "notes_on_the_results": {"caveats": ["The barriers rest on the dipoles of the film's faces, which the potential and the assumed amount of hydrogen set, and the standard errors leave that out. The potential feels no long-range field, and nothing keeps a film unpolarised. So a stack's barriers are for the film's middle, between faces whose own can differ by up to 1 eV in the stacks that count. An insulator that is grown on a sheet may meet it quite differently, and its screening of the sheet's gap isn't included."]}, "run_times": ["r²SCAN and HSE06 on the channel in our DFT code, 2 runs (3 to 12 atoms): 8 to 30 s each on 16 vCPUs (AMD EPYC, Intel Xeon).", "melt and quench of the film with PET-MAD, 16 runs (131 atoms): 972 to 2,315 s each on 4 vCPUs (AMD EPYC, Intel Xeon).", "relaxation of the sheet on the film with PET-MAD and D3, 16 runs (167 atoms): 292 to 710 s each on 4 vCPUs (AMD EPYC, Intel Xeon).", "r²SCAN+rVV10 relaxation of the stack in our DFT code, 16 runs (167 atoms): 60 to 296 s each on 16 vCPUs (AMD EPYC, Intel Xeon).", "melt, quench and vibrations of the glass with PET-MAD, on its energy's gradient, 6 runs (107 atoms): 2,991 to 4,789 s each on 4 vCPUs (AMD EPYC).", "r²SCAN relaxation of the glass in our DFT code, 6 runs (107 atoms): 149 to 299 s each on 16 vCPUs (AMD EPYC, Intel Xeon).", "levels of the glass in our DFT code, once with HSE06 and twice with dielectric-dependent PBE0, 6 runs (107 atoms): 268 to 497 s each on 16 vCPUs (AMD EPYC, Intel Xeon)."]}